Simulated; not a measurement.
{"subject": "A step of wet etching: the Si–O bond of Si(OSiH₃)₂(CH₃)–OSiH₃, attacked in water by water, with 3 further water molecules", "context": "The cluster is a free molecule that stands for one site of a low-k organosilicate, with no lattice to hold it. The etchant is met in rinses and every aqueous bath. Clusters and etchants are crossed systematically, so this needn't be a workable etch, and one step's rate isn't a film's etch rate.", "cluster_smiles": "C[Si:1](O[SiH3])(O[SiH3])[O:2][SiH3]", "etchant_smiles": "[OH2:3]", "numbered_atoms": "1 is the centre, 2 leaves it, and 3 or an atom like it attacks. Protons on N, O, S and halogens are free to move, so the names are of the starting forms.", "total_charge": 0, "method": {"search": "A learned potential (OrbMol-v2), with a correction for the solvent that we fitted to DFT, searched at random for the complexes, intermediates and saddles, with protons passing directly or by way of the other molecules. It kept only paths on which the named etchant breaks the named bond, though a water may bind the centre too, and which leave the cluster's other bonds whole. So an attack by another of the molecules, on another bond or on a capping group may be faster. Most of that search ran on a quicker network that we taught to copy the potential, which then refined the lowest. All structures are closed shells, so no path by way of radicals, or of the solid's own electrons and holes, was searched.", "structures_and_vibrations": "B3LYP-D4 in PySCF, in a C-PCM continuum of water with SMD's radii (but at least 2 Å for metals), then converged the lowest candidates, followed each saddle downhill to both its ends by relaxations in short steps, and gave the vibrations, by differences of its forces. Its basis is def2-SVP on H to F, and def2-TZVP on heavier atoms without the main groups' f functions, with diffuse functions on N, chalcogens and halogens. Every structure, vibration and energy here is from DFT or beyond. ", "energies": "Final energies are single points by PySCF, in the def2-TZVPD basis with density fitting, in SMD's continuum of water at 25 °C, with SMD18's radii for Br and I and at least 2 Å for each metal. Elements past Kr have def2's scalar-relativistic core potentials, and there is no other relativity, no spin–orbit coupling and no counterpoise correction. The second continuum is C-PCM, with 1.2 times the van der Waals radii (1.32 Å for H, and at least 2.4 Å for metals) and no surface tensions. The values in a vacuum are on the same structures. There most ions with two or more negative charges don't bind their last electrons, which only the basis holds in. CCSD(T) is a composite estimate of its basis limit in a vacuum, with ωB97M-V's solvation energy added: Hartree–Fock in quadruple zeta, MP2's correlation extrapolated from triple and quadruple zeta (both by PySCF), and Psi4's DLPNO-CCSD(T) less its local MP2 in triple zeta, with its normal cut-offs, but for a tight one on pairs and looser ones on triples. The bases are jun-cc-pV(n+d)Z for H, B to F and Al to Cl, cc-pwCVnZ for the d block, and aug-cc-pwCVnZ less its highest diffuse shell for the heavier p block, with core potentials from Cu on. The d block's outer cores and the heavier p block's d shells are correlated, and other cores are frozen. On 14 small reactions of ours, the local approximation was 0.014 eV (0.6% of their mean size) from canonical CCSD(T) on average, and at most 0.04 eV (3%), and bound every complex a little too weakly.", "charges_and_bond_orders": "Charges, Wiberg's bond orders (both in intrinsic atomic orbitals) and frontier levels are ωB97M-V's in SMD. Atoms are numbered by their lines in that point's own structure, and angles are in degrees.", "free_energies": "A free energy adds to each method's energy the zero-point and thermal terms of a rigid rotor and harmonic oscillator, with Grimme's free-rotor entropy for soft modes, at 1 mol/L. Each state is the lowest arrangement that was found for it, with no symmetry number or entropy of conformers, so values are for one bond. Changes of conformer and of hydrogen bonds, the moves of protons away from an intermediate's centre or within the reactants' and products' complexes, and a metal's uptake of water are all taken to be fast.", "barriers_and_rates": "The barrier is the largest rise in free energy along the path, from the separate reactants, their complex, or any intermediate that is reached before that rise's top. B3LYP-D4, with estimated thermal terms, judges which minima off the path are so reached. But where such a minimum seemed deep enough to raise the barrier, and its way in lay within about 30 kJ/mol of that top, ωB97M-V at 25 °C settles it for all methods. Every method's barrier is along the path that is lowest by ωB97M-V, which needn't be its own lowest. Rates are Eyring's, with no tunnelling or recrossing. The continuum is that of pure water at 25 °C at every temperature, which is a rough stand-in for a hot or concentrated bath, and its own entropy is counted in the energy. Bringing molecules together costs a gas's entropy here, so a barrier from the separate reactants probably grows too fast with temperature, by roughly 15 kJ/mol in 100 K, and these rates give no reliable activation energy."}, "known_errors": "These calculations missed their check against measurements, in every method. On 31 measured rates of molecules in water, ωB97M-V's barriers are 13 kJ/mol (17%) off on average, which is over a hundredfold in rate. It orders 49 of 53 clearly different pairs of molecules' rates rightly, but its differences are about as far off as the measured ones are large. Against 19 etch rates of Si, Ge and their compounds, each taken as one site's barrier, it's 27 kJ/mol (30%) off, and orders only 16 of 21 clear pairs rightly, so it doesn't predict selectivities. Its 22 activation energies are 30 kJ/mol (51%) too low on average. No molecule tested an oxidation, fluoride's attack on Si, or any bond of Si or Ge but Si–O, and nothing tested HfO₂, ZrO₂, a low-k film or any III–V compound but AlN. For Si–O bonds, ωB97M-V's barriers are 13 kJ/mol (19%) too high on average for four methylsiloxanes with H₃O⁺ and OH⁻, but 30 (30%) too low against six etch rates of silica. In our own tests, three new searches in place of the one, with an earlier and less thorough way of following them up, moved 102 barriers by 4 kJ/mol (6%) on average, 13 of them by over 10, and by at most 26. Converging and vibrating the structures again in a triple-zeta basis on every atom moved 21 smaller cases' barriers by 1.2 kJ/mol (1.4%) on average, and by at most 4. The forces leave out the grid's response. Adding it, on a finer grid, moved 34 structures' free energies by 0.3 kJ/mol on average (0.4% of a typical barrier), and by at most 3.", "separate_reactants": {"about": "The zero of every level is the cluster alone at 1 mol/L, and the etchant together with its waters at 13.8 mol/L, which is pure water's 55.3 shared among such clusters, each in the continuum.", "cluster": {"centre": "Si2", "centre's_charge": 1.84, "centre's_neighbours": [{"atoms": "Si2–O7", "group": "O(Si), which leaves", "length_ang": 1.637, "bond_order": 0.72, "charge": -1.01, "hydrogen_bonds_accepted": 0}, {"atoms": "Si2–C1", "group": "CH₃", "length_ang": 1.834, "bond_order": 0.82, "charge": -0.93, "angle_from_the_leaving_atom": 111}, {"atoms": "Si2–O3", "group": "O(Si)", "length_ang": 1.637, "bond_order": 0.72, "charge": -1.01, "hydrogen_bonds_accepted": 0, "angle_from_the_leaving_atom": 108}, {"atoms": "Si2–O5", "group": "O(Si)", "length_ang": 1.637, "bond_order": 0.72, "charge": -1.01, "hydrogen_bonds_accepted": 0, "angle_from_the_leaving_atom": 108}], "highest_filled_eV": -10.901, "lowest_empty_eV": 0.839}, "etchant_with_its_waters": {"molecules": "4 H₂O", "highest_filled_eV": -11.552}}, "mechanism": "associative: the centre takes a new group, and the bond breaks afterwards", "lowest_path_found": [{"point": "the reactants' complex", "molecules": "Si₄CH₁₂O₃ + 4 H₂O", "free_energy_at_25_C_kJ_per_mol": {"ωB97M-V": 25.8, "PBE0-D3(BJ)": 24.5, "r²SCAN-D4": 24.0, "LC-ωPBE-D3(BJ)": 26.8, "CCSD(T)": 28.5, "ωB97M-V in C-PCM": 31.0}, "energy_without_thermal_terms_by_ωB97M-V_kJ_per_mol": -25.1, "centre": "Si2", "centre's_charge": 1.83, "centre's_neighbours": [{"atoms": "Si2–O7", "group": "O(Si), which leaves", "length_ang": 1.629, "bond_order": 0.74, "charge": -1.0, "hydrogen_bonds_accepted": 0}, {"atoms": "Si2–C1", "group": "CH₃", "length_ang": 1.832, "bond_order": 0.83, "charge": -0.93, "angle_from_the_leaving_atom": 113}, {"atoms": "Si2–O3", "group": "O(Si)", "length_ang": 1.648, "bond_order": 0.7, "charge": -1.0, "hydrogen_bonds_accepted": 1, "angle_from_the_leaving_atom": 106}, {"atoms": "Si2–O5", "group": "O(Si)", "length_ang": 1.644, "bond_order": 0.72, "charge": -1.0, "hydrogen_bonds_accepted": 1, "angle_from_the_leaving_atom": 109}]}, {"point": "saddle 1", "what": "Between the two ends of its descents, Si2–O9 forms, H30 moves from O9 to O11 and H31 moves from O11 to O12.", "unstable_mode_per_cm": "277i", "that_mode_mostly_changes": ["O11–H31", "O12–H31"], "free_energy_at_25_C_kJ_per_mol": {"ωB97M-V": 113.4, "PBE0-D3(BJ)": 110.1, "r²SCAN-D4": 98.5, "LC-ωPBE-D3(BJ)": 112.1, "CCSD(T)": 128.6, "ωB97M-V in C-PCM": 123.5}, "energy_without_thermal_terms_by_ωB97M-V_kJ_per_mol": 55.0, "centre": "Si2", "centre's_charge": 1.76, "centre's_neighbours": [{"atoms": "Si2–O7", "group": "O(Si), which leaves", "length_ang": 1.685, "bond_order": 0.66, "charge": -1.01, "hydrogen_bonds_accepted": 0}, {"atoms": "Si2–C1", "group": "CH₃", "length_ang": 1.879, "bond_order": 0.77, "charge": -0.91, "angle_from_the_leaving_atom": 122}, {"atoms": "Si2–O3", "group": "O(Si)", "length_ang": 1.687, "bond_order": 0.67, "charge": -1.02, "hydrogen_bonds_accepted": 0, "angle_from_the_leaving_atom": 119}, {"atoms": "Si2–O5", "group": "O(Si)", "length_ang": 1.805, "bond_order": 0.5, "charge": -1.02, "hydrogen_bonds_accepted": 0, "angle_from_the_leaving_atom": 89}, {"atoms": "Si2–O9", "group": "OH", "length_ang": 1.843, "bond_order": 0.47, "charge": -0.83, "hydrogen_bonds_accepted": 2, "angle_from_the_leaving_atom": 85}], "other_changing_bonds": [{"atoms": "O9–H30", "length_ang": 1.556, "bond_order": 0.18}, {"atoms": "O11–H30", "length_ang": 1.025, "bond_order": 0.66}, {"atoms": "O11–H31", "length_ang": 1.303, "bond_order": 0.34}, {"atoms": "O12–H31", "length_ang": 1.134, "bond_order": 0.5}]}, {"point": "intermediate 1", "what": "an adduct", "molecules": "Si₄CH₁₃O₄⁻ + H₃O⁺ + 2 H₂O", "free_energy_at_25_C_kJ_per_mol": {"ωB97M-V": 106.8, "PBE0-D3(BJ)": 103.0, "r²SCAN-D4": 94.3, "LC-ωPBE-D3(BJ)": 104.9, "CCSD(T)": 119.3, "ωB97M-V in C-PCM": 114.2}, "energy_without_thermal_terms_by_ωB97M-V_kJ_per_mol": 46.1, "centre": "Si2", "centre's_charge": 1.77, "centre's_neighbours": [{"atoms": "Si2–O7", "group": "O(Si), which leaves", "length_ang": 1.792, "bond_order": 0.51, "charge": -1.01, "hydrogen_bonds_accepted": 1}, {"atoms": "Si2–C1", "group": "CH₃", "length_ang": 1.876, "bond_order": 0.77, "charge": -0.91, "angle_from_the_leaving_atom": 94}, {"atoms": "Si2–O3", "group": "O(Si)", "length_ang": 1.688, "bond_order": 0.66, "charge": -1.0, "hydrogen_bonds_accepted": 0, "angle_from_the_leaving_atom": 89}, {"atoms": "Si2–O5", "group": "O(Si)", "length_ang": 1.797, "bond_order": 0.51, "charge": -1.03, "hydrogen_bonds_accepted": 0, "angle_from_the_leaving_atom": 172}, {"atoms": "Si2–O10", "group": "OH", "length_ang": 1.73, "bond_order": 0.61, "charge": -0.81, "hydrogen_bonds_accepted": 1, "angle_from_the_leaving_atom": 87}]}, {"point": "saddle 2", "what": "Between the two ends of its descents, H29 moves from O10 to O11.", "unstable_mode_per_cm": "505i", "that_mode_mostly_changes": ["O11–H29", "O10–H29"], "free_energy_at_25_C_kJ_per_mol": {"ωB97M-V": 105.2, "PBE0-D3(BJ)": 101.3, "r²SCAN-D4": 93.0, "LC-ωPBE-D3(BJ)": 103.1, "CCSD(T)": 117.7, "ωB97M-V in C-PCM": 114.8}, "energy_without_thermal_terms_by_ωB97M-V_kJ_per_mol": 48.2, "note": "By ωB97M-V, with the thermal terms, it lies under a neighbouring minimum, and so is no barrier from that side.", "centre": "Si2", "centre's_charge": 1.77, "centre's_neighbours": [{"atoms": "Si2–O7", "group": "O(Si), which leaves", "length_ang": 1.801, "bond_order": 0.51, "charge": -1.01, "hydrogen_bonds_accepted": 1}, {"atoms": "Si2–C1", "group": "CH₃", "length_ang": 1.874, "bond_order": 0.78, "charge": -0.91, "angle_from_the_leaving_atom": 94}, {"atoms": "Si2–O3", "group": "O(Si)", "length_ang": 1.765, "bond_order": 0.54, "charge": -1.03, "hydrogen_bonds_accepted": 0, "angle_from_the_leaving_atom": 170}, {"atoms": "Si2–O5", "group": "O(Si)", "length_ang": 1.681, "bond_order": 0.68, "charge": -1.0, "hydrogen_bonds_accepted": 0, "angle_from_the_leaving_atom": 89}, {"atoms": "Si2–O11", "group": "OH", "length_ang": 1.765, "bond_order": 0.56, "charge": -0.75, "hydrogen_bonds_accepted": 1, "angle_from_the_leaving_atom": 85}], "other_changing_bonds": [{"atoms": "O10–H29", "length_ang": 1.2, "bond_order": 0.43}, {"atoms": "O11–H29", "length_ang": 1.215, "bond_order": 0.41}]}, {"point": "intermediate 2", "what": "an adduct", "molecules": "Si₄CH₁₄O₄ + 3 H₂O", "free_energy_at_25_C_kJ_per_mol": {"ωB97M-V": 98.1, "PBE0-D3(BJ)": 100.7, "r²SCAN-D4": 93.0, "LC-ωPBE-D3(BJ)": 99.1, "CCSD(T)": 106.5, "ωB97M-V in C-PCM": 102.4}, "energy_without_thermal_terms_by_ωB97M-V_kJ_per_mol": 37.7, "centre": "Si2", "centre's_charge": 1.78, "centre's_neighbours": [{"atoms": "Si2–O7", "group": "O(Si), which leaves", "length_ang": 1.777, "bond_order": 0.53, "charge": -1.01, "hydrogen_bonds_accepted": 1}, {"atoms": "Si2–C1", "group": "CH₃", "length_ang": 1.871, "bond_order": 0.78, "charge": -0.92, "angle_from_the_leaving_atom": 95}, {"atoms": "Si2–O3", "group": "O(Si)", "length_ang": 1.76, "bond_order": 0.54, "charge": -1.03, "hydrogen_bonds_accepted": 0, "angle_from_the_leaving_atom": 168}, {"atoms": "Si2–O5", "group": "O(Si)", "length_ang": 1.683, "bond_order": 0.67, "charge": -1.0, "hydrogen_bonds_accepted": 0, "angle_from_the_leaving_atom": 89}, {"atoms": "Si2–O11", "group": "OH₂", "length_ang": 1.782, "bond_order": 0.52, "charge": -0.7, "hydrogen_bonds_accepted": 0, "angle_from_the_leaving_atom": 85}]}, {"point": "saddle 3", "what": "Between the two ends of its descents, Si2–O7 breaks, H26 moves from O9 to O12, H27 moves from O10 to O7 and H31 moves from O12 to O10.", "unstable_mode_per_cm": "593i", "that_mode_mostly_changes": ["O10–H31", "O12–H31"], "free_energy_at_25_C_kJ_per_mol": {"ωB97M-V": 109.8, "PBE0-D3(BJ)": 106.2, "r²SCAN-D4": 95.1, "LC-ωPBE-D3(BJ)": 108.1, "CCSD(T)": 122.9, "ωB97M-V in C-PCM": 117.6}, "energy_without_thermal_terms_by_ωB97M-V_kJ_per_mol": 58.6, "centre": "Si2", "centre's_charge": 1.76, "centre's_neighbours": [{"atoms": "Si2–O7", "group": "O(Si), which leaves", "length_ang": 1.842, "bond_order": 0.47, "charge": -0.99, "hydrogen_bonds_accepted": 1}, {"atoms": "Si2–C1", "group": "CH₃", "length_ang": 1.878, "bond_order": 0.77, "charge": -0.91, "angle_from_the_leaving_atom": 92}, {"atoms": "Si2–O3", "group": "O(Si)", "length_ang": 1.692, "bond_order": 0.65, "charge": -1.0, "hydrogen_bonds_accepted": 0, "angle_from_the_leaving_atom": 86}, {"atoms": "Si2–O5", "group": "O(Si)", "length_ang": 1.786, "bond_order": 0.52, "charge": -1.03, "hydrogen_bonds_accepted": 0, "angle_from_the_leaving_atom": 174}, {"atoms": "Si2–O9", "group": "OH", "length_ang": 1.703, "bond_order": 0.66, "charge": -0.85, "hydrogen_bonds_accepted": 1, "angle_from_the_leaving_atom": 88}], "other_changing_bonds": [{"atoms": "O7–H27", "length_ang": 1.509, "bond_order": 0.19}, {"atoms": "O9–H26", "length_ang": 1.52, "bond_order": 0.19}, {"atoms": "O10–H27", "length_ang": 1.035, "bond_order": 0.64}, {"atoms": "O10–H31", "length_ang": 1.227, "bond_order": 0.4}, {"atoms": "O12–H26", "length_ang": 1.033, "bond_order": 0.65}, {"atoms": "O12–H31", "length_ang": 1.192, "bond_order": 0.44}], "other_imaginary_modes_counted_as_real_per_cm": ["10i"]}, {"point": "the products' complex", "molecules": "Si₃CH₁₀O₃ + SiH₄O + 3 H₂O", "free_energy_at_25_C_kJ_per_mol": {"ωB97M-V": 30.2, "PBE0-D3(BJ)": 25.3, "r²SCAN-D4": 24.7, "LC-ωPBE-D3(BJ)": 29.0, "CCSD(T)": 35.8, "ωB97M-V in C-PCM": 34.2}, "energy_without_thermal_terms_by_ωB97M-V_kJ_per_mol": -21.7, "centre": "Si2", "centre's_charge": 1.84, "centre's_neighbours": [{"atoms": "Si2–O7", "group": "OH(Si), which leaves", "length_ang": 4.242, "bond_order": 0, "charge": -0.9, "hydrogen_bonds_accepted": 1}, {"atoms": "Si2–C1", "group": "CH₃", "length_ang": 1.842, "bond_order": 0.8, "charge": -0.94}, {"atoms": "Si2–O3", "group": "O(Si)", "length_ang": 1.633, "bond_order": 0.73, "charge": -1.01, "hydrogen_bonds_accepted": 0}, {"atoms": "Si2–O5", "group": "O(Si)", "length_ang": 1.635, "bond_order": 0.71, "charge": -1.01, "hydrogen_bonds_accepted": 0}, {"atoms": "Si2–O9", "group": "OH", "length_ang": 1.646, "bond_order": 0.74, "charge": -0.91, "hydrogen_bonds_accepted": 1}]}], "barrier": {"at_25_C_kJ_per_mol": {"ωB97M-V": 113.4, "PBE0-D3(BJ)": 110.1, "r²SCAN-D4": 98.5, "LC-ωPBE-D3(BJ)": 112.1, "CCSD(T)": 128.6, "ωB97M-V in C-PCM": 123.5}, "range_over_the_methods_kJ_per_mol": 30.1, "that_range_as_percent_of_ωB97M-V's_barrier": 27, "by_ωB97M-V_it_runs": "from the separate reactants to saddle 1", "its_parts_by_ωB97M-V_kJ_per_mol": {"energy_in_a_vacuum": 94.8, "the_continuum": -39.9, "zero_point_energy": 3.4, "thermal_enthalpy": -7.2, "minus_T_times_entropy": 62.3}, "the_same_rise_by_the_structures'_B3LYP-D4_kJ_per_mol": 125.3}, "rates": [{"celsius": 25, "barrier_by_ωB97M-V_kJ_per_mol": 113.4, "log10_of_the_rate_per_second_in_pure_water": {"ωB97M-V": -7.1, "PBE0-D3(BJ)": -6.5, "r²SCAN-D4": -4.5, "LC-ωPBE-D3(BJ)": -6.8, "CCSD(T)": -9.7, "ωB97M-V in C-PCM": -8.8}}, {"celsius": 80, "barrier_by_ωB97M-V_kJ_per_mol": 124.7, "log10_of_the_rate_per_second_in_pure_water": {"ωB97M-V": -5.6, "PBE0-D3(BJ)": -5.1, "r²SCAN-D4": -3.4, "LC-ωPBE-D3(BJ)": -5.4, "CCSD(T)": -7.8, "ωB97M-V in C-PCM": -7.1}}, {"celsius": 160, "barrier_by_ωB97M-V_kJ_per_mol": 141.2, "log10_of_the_rate_per_second_in_pure_water": {"ωB97M-V": -4.1, "PBE0-D3(BJ)": -3.7, "r²SCAN-D4": -2.3, "LC-ωPBE-D3(BJ)": -3.9, "CCSD(T)": -5.9, "ωB97M-V in C-PCM": -5.3}}], "net_reaction": {"about": "That bond's reaction with the neutral reagent, between separate molecules in the continuum with no explicit water, each at 1 mol/L but for water, which is pure. Against eight measured equilibria, ωB97M-V's net reactions are 28 kJ/mol (109%) too favourable for the four in which HF replaces a borate's OH, and 6 (47%) off on average for the rest.", "smiles": "C[Si](O[SiH3])(O[SiH3])O[SiH3] + O >> C[Si](O)(O[SiH3])O[SiH3] + O[SiH3]", "free_energy_at_25_C_kJ_per_mol": {"ωB97M-V": 5.2, "PBE0-D3(BJ)": 6.6, "r²SCAN-D4": 4.5, "LC-ωPBE-D3(BJ)": 8.6, "CCSD(T)": 7.1, "ωB97M-V in C-PCM": 5.9}, "energy_without_thermal_terms_by_ωB97M-V_kJ_per_mol": 21.3}, "other_saddles_or_held_points": {"about": "These are the structures' own B3LYP-D4 energies, with no thermal terms, above the reactants' complex. None is on the paths above.", "list": [{"between": ["intermediate 1", "a side reaction's product"], "is_a_saddle": true, "energy_kJ_per_mol": 96.4, "changing_bonds_ang": ["O–Si 2.46", "O–H 1.16", "O–H 1.26"]}, {"between": ["the products' complex", "intermediate 1"], "is_a_saddle": true, "energy_kJ_per_mol": 100.4, "changing_bonds_ang": ["Si–O 1.86", "O–H 1.59", "O–H 1.02", "O–H 1.22", "O–H 1.21"]}, {"between": ["the reactants' complex", "an adduct"], "is_a_saddle": true, "energy_kJ_per_mol": 105.7, "changing_bonds_ang": ["O–H 1.17", "O–H 1.64", "O–H 1.26"]}]}, "starts_in_the_search": 9330, "series": ["Si(OSiH₃)₂R–OSiH₃, in which what changes is the group R on the centre", "Si–OSiH₃, with OSiH₃ or CH₃ on the centre, in which what changes is the number of CH₃ groups on the centre", "Si(OSiH₃)₂(CH₃)–OSiH₃ with each etchant"], "structures_ang": {"the separate cluster": ["C -0.436 2.514 -1.015", "Si -0.142 0.832 -0.345", "O -1.552 0.116 0.077", "Si -2.288 -0.923 1.121", "O 0.814 0.897 0.982", "Si 1.932 0.108 1.898", "O 0.594 -0.116 -1.459", "Si 0.783 -1.652 -2.021", "H 0.515 2.979 -1.320", "H -0.908 3.155 -0.255", "H -1.099 2.469 -1.893", "H -1.984 -0.538 2.520", "H -1.806 -2.304 0.877", "H -3.748 -0.852 0.884", "H 2.375 1.025 2.972", "H 1.325 -1.108 2.493", "H 3.090 -0.284 1.059", "H -0.543 -2.267 -2.273", "H 1.557 -1.586 -3.281", "H 1.519 -2.465 -1.022"], "the reactants' complex": ["C -1.866 0.779 -1.160", "Si -0.604 0.968 0.154", "O -0.858 -0.093 1.389", "Si -1.023 0.012 3.039", "O 0.893 0.669 -0.456", "Si 2.469 0.819 0.048", "O -0.611 2.450 0.832", "Si -0.154 4.029 0.899", "O -0.486 -2.809 0.458", "O -1.343 -2.851 -2.153", "O 0.912 -1.307 -2.643", "O 2.085 -2.773 -0.599", "H -2.870 0.985 -0.757", "H -1.856 -0.244 -1.565", "H -1.669 1.482 -1.984", "H -1.166 -1.371 3.543", "H -2.226 0.807 3.375", "H 0.179 0.650 3.626", "H 2.733 2.236 0.396", "H 3.335 0.396 -1.072", "H 2.700 -0.033 1.238", "H 0.730 4.225 2.071", "H -1.367 4.866 1.040", "H 0.571 4.399 -0.341", "H -0.630 -1.909 0.807", "H 0.462 -2.824 0.186", "H -2.216 -2.440 -2.249", "H -1.160 -2.850 -1.180", "H 0.814 -0.529 -2.064", "H 0.051 -1.782 -2.567", "H 1.780 -2.314 -1.418", "H 2.391 -3.644 -0.893"], "saddle 1": ["C 2.336 -0.387 0.639", "Si 0.520 -0.530 0.179", "O -0.303 -1.961 0.529", "Si -0.567 -3.283 -0.413", "O 0.870 -1.149 -1.481", "Si 2.076 -1.424 -2.524", "O -0.322 0.763 -0.499", "Si -0.758 1.089 -2.044", "O -0.065 0.154 1.787", "O -2.685 0.597 1.639", "O 0.165 2.711 1.935", "O -2.163 3.072 1.336", "H 2.796 0.425 0.049", "H 2.877 -1.312 0.385", "H 2.512 -0.166 1.702", "H -1.400 -2.988 -1.605", "H 0.682 -3.960 -0.839", "H -1.325 -4.241 0.437", "H 2.974 -2.525 -2.075", "H 1.508 -1.816 -3.842", "H 2.931 -0.223 -2.737", "H -1.610 0.029 -2.638", "H 0.400 1.341 -2.939", "H -1.561 2.340 -1.988", "H 0.243 -0.355 2.551", "H -1.724 0.329 1.755", "H -2.496 2.098 1.432", "H -3.123 0.392 2.479", "H 0.345 2.998 2.845", "H 0.163 1.686 1.940", "H -1.066 2.988 1.610", "H -2.230 3.310 0.394"], "intermediate 1": ["C 1.328 -0.311 1.862", "Si -0.157 -0.136 0.729", "O -1.294 1.087 0.978", "Si -2.743 1.083 1.752", "O -1.171 -1.264 1.692", "Si -1.162 -2.217 3.000", "O 0.690 0.936 -0.432", "Si 0.206 2.370 -1.049", "O 1.879 -0.278 -3.829", "O -0.374 -1.225 -0.598", "O -0.435 -0.861 -3.024", "O 2.966 -0.049 -1.411", "H 1.044 -0.033 2.891", "H 2.188 0.306 1.566", "H 1.657 -1.363 1.898", "H -2.625 0.774 3.198", "H -3.280 2.463 1.625", "H -3.720 0.155 1.131", "H -2.523 -2.783 3.208", "H -0.213 -3.358 2.858", "H -0.785 -1.484 4.241", "H 1.221 2.772 -2.061", "H -1.106 2.294 -1.744", "H 0.140 3.455 -0.035", "H 1.906 0.578 -4.284", "H 0.510 -0.583 -3.384", "H 2.153 0.344 -0.985", "H -0.896 -2.003 -0.351", "H -0.397 -0.985 -1.946", "H -1.061 -0.145 -3.231", "H 2.386 -0.148 -2.977", "H 3.667 0.608 -1.286"], "saddle 2": ["C 0.760 0.035 -1.481", "Si -0.511 -0.276 -0.139", "O -1.279 1.305 -0.305", "Si -1.230 2.733 -1.063", "O -1.966 -1.047 -0.478", "Si -3.455 -0.451 -0.842", "O 0.185 -1.866 0.340", "Si -0.517 -3.344 0.369", "O 2.775 -1.516 1.040", "O 1.178 2.162 1.960", "O -0.170 0.213 1.522", "O 3.345 1.136 0.992", "H 0.244 0.279 -2.425", "H 1.374 0.913 -1.222", "H 1.433 -0.813 -1.663", "H -2.497 3.470 -0.812", "H -1.062 2.597 -2.536", "H -0.105 3.577 -0.562", "H -4.322 -1.630 -1.095", "H -3.448 0.387 -2.067", "H -4.043 0.324 0.278", "H -1.672 -3.424 1.301", "H -0.963 -3.802 -0.973", "H 0.512 -4.305 0.851", "H 1.843 -1.704 0.750", "H 3.337 -2.026 0.438", "H 0.897 2.933 1.438", "H 2.067 1.845 1.567", "H 0.442 1.238 1.746", "H 0.236 -0.502 2.040", "H 3.145 0.161 0.963", "H 3.470 1.397 0.067"], "intermediate 2": ["C -2.132 0.479 0.327", "Si -0.486 -0.141 -0.312", "O -0.529 -1.661 0.574", "Si -1.339 -2.504 1.695", "O -0.351 -0.977 -1.766", "Si -0.237 -2.587 -2.088", "O -0.087 1.365 -1.166", "Si 0.571 1.543 -2.656", "O 2.252 2.432 0.700", "O 1.966 -1.166 2.634", "O 0.987 0.187 0.635", "O -0.152 3.633 0.304", "H -2.475 1.399 -0.166", "H -2.054 0.682 1.409", "H -2.907 -0.295 0.204", "H -0.625 -3.781 1.957", "H -2.722 -2.835 1.254", "H -1.446 -1.764 2.984", "H -1.437 -3.343 -1.652", "H -0.132 -2.704 -3.565", "H 0.974 -3.199 -1.489", "H 0.916 2.983 -2.804", "H 1.821 0.759 -2.837", "H -0.370 1.197 -3.752", "H 2.641 2.575 1.577", "H 1.488 3.059 0.639", "H 2.117 -2.110 2.467", "H 1.429 -1.138 3.442", "H 1.498 1.072 0.626", "H 1.292 -0.400 1.397", "H -0.216 4.400 -0.284", "H -0.255 2.841 -0.286"], "saddle 3": ["C -0.547 -2.006 0.348", "Si 0.263 -0.353 -0.025", "O 1.913 -0.230 -0.377", "Si 2.700 -0.130 -1.816", "O -0.079 -0.439 -1.775", "Si -0.867 -1.298 -2.895", "O 0.744 -0.108 1.737", "Si 2.229 0.345 2.268", "O -0.651 1.080 0.094", "O -1.160 -0.113 3.407", "O -1.934 2.120 -2.135", "O -2.184 1.600 2.060", "H -1.568 -2.040 -0.068", "H -0.604 -2.246 1.419", "H 0.024 -2.808 -0.149", "H 2.308 1.063 -2.606", "H 2.542 -1.347 -2.650", "H 4.142 0.003 -1.481", "H -0.371 -2.701 -2.989", "H -2.333 -1.370 -2.633", "H -0.678 -0.665 -4.228", "H 2.714 1.617 1.674", "H 2.091 0.575 3.735", "H 3.271 -0.699 2.093", "H -1.071 1.367 -0.749", "H -1.569 1.470 1.241", "H -0.349 -0.215 2.772", "H -1.665 -0.942 3.360", "H -1.344 2.182 -2.902", "H -2.201 3.036 -1.961", "H -1.763 0.770 2.806", "H -2.002 2.482 2.424"], "the products' complex": ["C 0.612 -1.373 3.141", "Si 0.023 -1.018 1.433", "O -1.519 -1.516 1.238", "Si -3.034 -1.205 0.678", "O 0.091 0.585 1.113", "Si 0.660 2.098 1.390", "O -0.317 0.821 -2.374", "Si -1.672 1.733 -2.119", "O 0.892 -1.821 0.289", "O -0.274 -1.819 -2.188", "O 3.204 -0.694 -0.348", "O 2.287 1.412 -1.793", "H 1.664 -1.063 3.254", "H 0.011 -0.825 3.884", "H 0.546 -2.449 3.366", "H -3.031 -1.153 -0.804", "H -3.919 -2.303 1.132", "H -3.524 0.087 1.215", "H 0.274 2.964 0.254", "H 0.066 2.635 2.639", "H 2.137 2.077 1.524", "H -2.144 1.648 -0.716", "H -1.298 3.132 -2.429", "H -2.775 1.296 -3.013", "H 0.120 -1.925 -1.288", "H 1.795 -1.444 0.070", "H -0.362 -0.179 -2.315", "H -1.159 -2.210 -2.127", "H 3.648 -0.333 0.434", "H 2.914 0.098 -0.873", "H 2.742 1.510 -2.643", "H 1.343 1.234 -2.024"]}, "run_times": ["search by a learned potential (OrbMol-v2) plus a model of solvation (32 atoms): 1,018 s on 32 vCPUs (AMD EPYC).", "convergence of saddles, with the descents to their ends, by B3LYP-D4 in C-PCM water, in PySCF, 10 runs (32 atoms): 246 to 1,369 s each on 16 vCPUs (AMD EPYC, Intel Xeon).", "relaxation of the lowest candidates by B3LYP-D4 in C-PCM water, in PySCF, 4 runs (32 atoms): 397 to 804 s each on 16 vCPUs (AMD EPYC, Intel Xeon).", "vibrations by B3LYP-D4 in C-PCM water, in PySCF, 7 runs (32 atoms): 715 to 1,136 s each on 32 vCPUs (AMD EPYC, Intel Xeon).", "search by a learned potential (OrbMol-v2) plus a model of solvation, 3 runs (12 to 20 atoms): 240 to 353 s each on 16 vCPUs (AMD EPYC).", "relaxation of the lowest candidates by B3LYP-D4 in C-PCM water, in PySCF, 2 runs (17 to 20 atoms): 146 to 205 s each on 8 vCPUs (AMD EPYC).", "vibrations by B3LYP-D4 in C-PCM water, in PySCF, 2 runs (17 to 20 atoms): 178 to 328 s each on 16 vCPUs (AMD EPYC).", "relaxation of the lowest candidates by B3LYP-D4 in C-PCM water, in PySCF, 3 runs (3 to 12 atoms): 17 to 133 s each on 4 vCPUs (AMD EPYC).", "vibrations by B3LYP-D4 in C-PCM water, in PySCF, 3 runs (3 to 12 atoms): 7 to 235 s each on 4 vCPUs (AMD EPYC, Intel Xeon).", "search by a learned potential (OrbMol-v2) plus a model of solvation, 2 runs (3 to 6 atoms): 10 to 18 s each on 4 vCPUs (AMD EPYC).", "def2-TZVPD single points in PySCF, in four functionals in SMD water, and in ωB97M-V also in C-PCM and a vacuum, 7 runs (32 atoms): 554 to 770 s each on 8 vCPUs (AMD EPYC, Intel Xeon).", "def2-TZVPD single points in PySCF, in four functionals in SMD water, and in ωB97M-V also in C-PCM and a vacuum, 5 runs (3 to 20 atoms): 18 to 327 s each on 4 vCPUs (AMD EPYC)."]}